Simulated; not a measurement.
{"formula": "EuHg2In", "space_group": "Fm-3m", "property": "optical response and colour of a metal", "method": {"name": "r²SCAN", "program": "dft", "known_error": "In our tests on 21 metals, its reflectance near 633 nm missed the measured one by 4 percentage points in the median, but by 19 to 28 in copper, TiN and AuAl₂, and in an earlier test by 38 in VN."}, "notes": ["The spectrum is that of independent particles, without local fields or spin–orbit coupling. The free electrons' damping isn't calculated, but taken as 0.1 eV. The transitions between bands are smeared by 0.1 eV, and their lifetimes, which would smooth peaks and dips, are left out.", "A reflectance is a flat surface's at normal incidence, and the colour is that of its mirror reflection in daylight. They and ε are means over polarisations. The film is free-standing and has that mean ε, and the sunlight is AM1.5G. The sphere is far smaller than the wavelength, and a value for a range is a mean over photon energy. The dip is the lowest clear local minimum from 390 to 750 nm, and its place is only rough.", "The lowest plasmon is taken as the first energy at which ε₁ rises through zero with an ε₂ under 2, or under 5 if that zero is sharp. The strongest peak of energy loss can lie far higher. Over 8 eV ε₁ often grazes zero, so the plasmon can be many eV wide, and another zero could have counted. Its energy hasn't been tested against measurement.", "The remaining notes are on the crystal's structure and ground state.", "r²SCAN puts Eu's filled 4f levels too high, which narrows the gap of a compound of divalent Eu or closes it, and its volume can be 5% too small.", "r²SCAN can choose the wrong magnetic order in a metal."], "caution": "Some of these results are doubtful; see the notes after them.", "structure": {"cell": {"a": 7.392}, "sites": [["Eu", "4a", 0, 0, 0], ["Hg", "8c", 0.25, 0.25, 0.25], ["In", "4b", 0.5, 0.5, 0.5]], "relaxed_in": "r²SCAN", "starting_structure": "a calculated one from the Materials Project"}, "values": {"unscreened_plasma_energy_of_free_electrons_eV": 5.26, "least_unscreened_plasma_energy_over_polarisations_eV": 5.16, "lowest_plasmon_eV": 9.56, "interband_onset_eV": null, "reflectance_percent": {"450 nm": 52, "550 nm": 69, "633 nm": 78, "650 nm": 78}, "permittivity_at_633_nm": {"ε1": -17, "ε2": 11}, "dip_in_reflectance": {"wavelength_nm": 410, "reflectance_percent": 46}, "interband_ε2": {"0.5 eV": 75, "0.75 eV": 85, "1 eV": 51, "1.25 eV": 40, "1.5 eV": 23, "2 eV": 10, "3 eV": 10, "5 eV": 3.3}, "plasmonic_quality_−ε1/ε2_at_633_nm": 1.5, "colour_CIELAB": {"L*": 87, "a*": 2, "b*": 16, "C*": 16}, "sunlight_absorbed_by_an_opaque_piece_percent": 27, "daylight_through_a_10_nm_film_percent": 37, "absorption_of_a_small_sphere_in_water_um2_per_um3": {"400 to 700 nm": 22, "700 to 1350 nm": 2.7}, "mean_interband_ε2_from_800_to_2500_nm": 56}, "ground_state": {"method": "r²SCAN", "program": "dft", "energy_above_hull_meV_per_atom": 0, "magnetic_order": "antiferromagnetic"}, "notes_on_the_results": {"notes": ["The free electrons' plasma energy is 5.26 eV (5.5 at 55° from c, 5.2 at 38° from b and 5.2 at 37° from c). With the transitions between bands, the lowest plasmon lies at 9.56 eV, where the mean ε₁ rises through zero and ε₂, with the free electrons' part, is 1.3.", "Up to 8 eV, the mean ε₂ of the transitions between bands has a local peak of 13 at 3.2 eV. It is already over 1 at 0.3 eV, the lowest energy that is looked at, so no onset is given. A clear window, in which it stays under 1 just above the plasmon, is looked for only where the plasmon lies under 5 eV.", "Between 0.5 and 5 eV, a small sphere of it in water absorbs with its most prominent peak at 2.86 eV, where its cross-section for each volume is 33 μm² per μm³ and ε is −3.1 + 9.1i for the polarisation that absorbs most. By 5 eV that cross-section has risen further, to 155. The sphere's plasmon needs ε₁ near −3.5 and a small ε₂.", "These are the figures of the magnetic order that is given, and can change much with that order. The plasma energy and colour can be far off if the moments are false. Its magnetic order, with its orbitals, has less symmetry than the structure, and so adds to any difference between polarisations. Domains, or warmth, would average that part out. r²SCAN misplaces the f levels of Eu, so the transitions from or to them are unreliable."]}, "run_times": {"this_property": ["r²SCAN single point with independent-particle optics (8 atoms, 1,372 k-points, 152 bands, k·p interpolation between the k-points, spin-polarised): 2.9 min on 16 vCPUs (Intel Xeon)."]}}